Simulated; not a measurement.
{"formula": "SrAl2Se4", "space_group": "Cccm", "property": "orbital make-up of the electronic states", "method": {"name": "r²SCAN+rVV10, with Löwdin's projections of the states", "program": "our DFT code", "known_error": "In our tests on 61 crystals, our DFT code and VASP agreed within 0.05 eV on a centre and 1 point on a share nine times in ten, but another choice of orbitals often changes a share by 10 to 60% of itself, and typically moves a centre by 0.1 eV, or by 0.3 for an early metal's d and 0.7 for a metal's p."}, "notes": ["Our DFT code projects the states on free atoms' orbitals, made orthogonal by Löwdin's method, and our own script averages over energy, so counts and shares are approximate.", "A shell's centre is the mean energy of the middle 80% of its filled states, over all its element's atoms, and its marks are the means around their 10% and 90% points. Its count includes its share of the bonds, so a formally empty shell has one too.", "Energies are from the valence-band top, and states are counted down to −17 eV. A shell may have gaps between its marks, so its centre is a mean and needn't be a level. Weight in a distant band can pull a mark far out, and the centre too.", "The shares of the highest filled and the lowest empty state are means over any states that are degenerate with them. Those within 0.3 eV can differ, since a flatter band nearby can outweigh that state.", "The empty d shell of Sr is projected on for the shares, and not for the counts.", "The d shell of Sr is wide enough to take in part of the neighbours' states, so its weight in the filled states can be too high.", "These states are calculated without spin–orbit coupling, which would split Se 4p.", "The remaining notes are on the crystal's structure and ground state.", "The gap in r²SCAN+rVV10 is typically 20 to 30% too narrow, by our tests."], "caution": "Some of these results are doubtful; see the notes after them.", "values": {"filled_shells": {"Al 3p": {"electrons_per_atom": 1.7, "centre_eV": null, "lower_mark_eV": null, "upper_mark_eV": -1.3}, "Se 4p": {"electrons_per_atom": 4.8, "centre_eV": -1.77, "lower_mark_eV": -4.2, "upper_mark_eV": -0.5}}, "shares_within_0.3_eV_of_the_valence_band_top_percent": {"Se 4p": 93, "Sr 4d": 3, "Al 3p": 2, "the rest": 2}, "shares_within_0.3_eV_of_the_conduction_band_bottom_percent": {"Sr 4d": 35, "Se 4p": 11, "Al 3p": 7, "the rest": 47}, "shares_of_the_highest_filled_state_percent": {"Se 4p": 96, "Sr 4d": 2, "Al 3p": 1, "the rest": 2}, "shares_of_the_lowest_empty_state_percent": {"Sr 4d": 38, "Se 4p": 11, "Al 3p": 1, "the rest": 50}}, "structure": {"cell": {"a": 6.202, "b": 10.926, "c": 10.961}, "sites": [["Sr", "4a", 0, 0, 0.25], ["Al", "8l", 0.001, 0.2591, 0], ["Se", "8k", 0.25, 0.25, 0.1671], ["Se", "8l", 0.2365, 0.9167, 0]], "relaxed_in": "r²SCAN+rVV10", "starting_structure": "a calculated one from the Materials Project"}, "ground_state": {"method": "r²SCAN+rVV10", "program": "our DFT code", "energy_above_hull_meV_per_atom": 0, "magnetic_order": "none"}, "notes_on_the_results": {"notes": ["Part of Al 3p lies far down, among the s bands, which pull its lower mark down to −12.3 eV, and can pull its centre too, which comes out at −5.60 eV, so neither is given as a value.", "The rest of the states lies in shells that aren't named, such as most elements' outer s, or in no orbital, as between the atoms. At the conduction-band bottom it is so large that the named shells are a poor description. Most metals' empty p shells aren't projected on, so their neighbours' counts and shares take in part of that weight."]}, "run_times": {"this_property": ["Our DFT code, r²SCAN+rVV10 single point with density of states, 2 runs (14 atoms, 75 k-points, 605-point k-mesh for the density of states): 16 to 29 s each on 16 vCPUs (AMD EPYC).", "Of these, the runs added for the analysis of the shells used 7.7 vCPU-minutes.", "Of these, the runs added for the analysis of the band edges used 4.3 vCPU-minutes."]}}